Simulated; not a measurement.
{"material": "PtSn₂ on InP(001)", "family": "metallic compounds on III–V and II–VI semiconductors", "design": {"semiconductor": "InP", "face": "(001)", "contact": "PtSn2"}, "name": "PtSn₂ on InP(001)", "semiconductor": "InP", "semiconductor_face": "(001)", "contact": "PtSn2", "contact_structure": "relaxed from COD 1539835", "contact_space_group": "Fm-3m", "spin": "none, so any magnetic order is left out", "terminating_element": null, "segregated_element": null, "method": "Periodic cells of alternating semiconductor and contact, each with two interfaces and its own orientation of the contact, which takes the strain. The learned potential PET-MAD chose each cell's endings and arrangement. Our DFT code then relaxed all but the semiconductor's middle in r²SCAN (with that build's own PAW datasets, at 570 eV). That build's own runs of the bulk crystals set its energies and levels against tables of the crystals' lattices, energies of formation and HSE06 band edges. Those tables and the comparison with measurements were made beforehand, with older builds of our DFT code. The potential searched the cell twice, on slabs with 6 and with 12 Å of the contact, and the first structure was kept unless the second was over 0.02 J/m² lower by that potential. A barrier joins r²SCAN's Fermi level to the bulk's HSE06 band edges through the electrostatic potential in that middle, with spin–orbit coupling in the valence edge. It and the interface energy are means of the cell's two interfaces. The interface energy is against the bulk semiconductor and the strained contact, whose strain energy is the learned potential's, at the chemical potentials given, which are in the middle of any range that is left free, and against the pure element for any added atoms. That with no reservoir has each cell at the potentials that favour it least, of those that the two crystals allow. A relaxation has settled once its forces are under 0.12 eV/Å and the next step promises under 0.03 eV, or once they are under 0.35 eV/Å and two steps have gained under 0.03 eV.", "check_against_measurements": {"summary": "This method failed its comparison with measurements on such contacts. Against 47 published barriers of cleanly laid contacts on III–V crystals, nearly all pure metals and two on an antimony-covered face, it was 0.30 eV off (root mean square), and 0.19 eV too low on average. The difference between two contacts on one crystal was 0.22 eV off, which is worse than the 0.17 eV of predicting none, though the difference between two semiconductors under one metal did beat that. These compounds, the ordered alloys and interface energies are unchecked. So these values are this method's, and aren't known to be a real contact's.", "properties": {}}, "notes": ["with one cell, the barrier is that of the arrangement found, and another search could give a different one", "every interface is clean and at 0 K; the search lets the outer 3 to 4 Å of each crystal mix, which for a reactive metal can take up most or all of the contact, as that may be only 11 Å thick", "the search is short and can miss the lowest arrangement, and the barriers have no image lowering or band bending", "the k-mesh is shifted to leave out the zone's centre, so states at a band's very edge aren't sampled; a negative barrier means that the Fermi level lies in the band, and its size is rough", "VASP supplied the band edges' small steps from the k-mesh to the true extrema, and the spin–orbit shift"], "electron_barrier_eV": 0.55, "hole_barrier_eV": 0.79, "hse06_band_gap_eV": 1.34, "interface_energy_J_per_m2": 0.75, "interface_energy_with_no_reservoir_J_per_m2": 1.14, "values_are": "means over the cells", "cells_without_a_result": 0, "barrier_standard_error_eV": 0.14, "barrier_standard_error_is": "from the 0.14 eV by which such a contact's cells usually scatter", "chemical_potentials_against_the_elements_eV": {"In": -0.38, "P": -0.38, "Pt": -0.78, "Sn": -0.39}, "cells": [{"contact_face": "(100)", "contact_strains_percent": [1.9, 1.9], "area_angstrom2": 87.1, "formula": "In45P41Pt20Sn33", "electron_barrier_eV": 0.55, "hole_barrier_eV": 0.79, "interface_energy_J_per_m2": 0.75, "rough_electron_barriers_at_the_semiconductors_upper_and_lower_faces_from_the_field_in_its_middle_eV": [0.65, 0.45], "k_mesh": [4, 4, 1], "largest_force_eV_per_angstrom": 0.062, "relaxation_settled": true, "thickest_mixed_layer_angstrom": 0.0, "contact_atoms": 53, "contact_atoms_over_3.6_angstrom_from_the_semiconductors": 35, "structure_from_the_learned_potential": {"lattice_angstrom": [[4.174, 8.349, 0.0], [-8.349, 4.174, 0.0], [-3.06, 1.331, 39.484]], "species": ["Pt", "Pt", "Pt", "Pt", "Sn", "Sn", "Sn", "Sn", "Sn", "Sn", "Sn", "Sn", "Pt", "Pt", "Pt", "Pt", "Sn", "In", "In", "In", "In", "P", "P", "P", "P", "P", "In", "In", "In", "In", "In", "P", "P", "P", "P", "P", "In", "In", "In", "In", "In", "P", "P", "P", "P", "P", "In", "In", "In", "In", "In", "P", "P", "P", "P", "P", "In", "In", "In", "In", "In", "P", "P", "P", "P", "P", "In", "In", "In", "In", "In", "P", "P", "P", "P", "P", "In", "In", "In", "In", "In", "P", "P", "P", "P", "P", "In", "In", "In", "In", "In", "P", "P", "P", "P", "P", "In", "In", "In", "In", "In", "In", "P", "Pt", "Pt", "Pt", "Pt", "Sn", "Sn", "Sn", "Sn", "Sn", "Sn", "Sn", "Sn", "Pt", "Pt", "Pt", "Pt", "Sn", "Sn", "Sn", "Sn", "Sn", "Sn", "Sn", "Sn", "Pt", "Pt", "Pt", "Pt", "Sn", "Sn", "Sn", "Sn", "Sn", "Sn", "Sn", "Sn"], "cartesian_positions_angstrom": [[-5.021, 6.181, -17.765], [-2.849, 10.383, -17.762], [-0.812, 4.093, -17.709], [1.3, 8.331, -17.693], [-3.966, 8.287, -16.282], [-2.954, 5.112, -16.244], [3.472, 7.295, -16.241], [0.198, 6.242, -16.102], [1.255, 3.006, -16.073], [-0.805, 9.437, -16.055], [-1.877, 2.046, -15.985], [-6.026, 4.152, -15.84], [2.353, 5.187, -14.87], [-1.934, 7.286, -14.826], [0.138, 0.988, -14.532], [-3.875, 3.104, -14.51], [2.726, 7.541, -13.364], [-2.778, 5.17, -13.258], [-3.952, 8.381, -13.19], [-0.17, 8.114, -12.98], [0.721, 4.352, -12.99], [0.092, 1.991, -12.301], [-4.166, 2.202, -12.264], [-4.227, 10.412, -11.664], [-4.162, 6.402, -11.565], [-0.09, 6.139, -11.386], [-2.058, 2.095, -10.719], [-1.947, 10.581, -10.51], [-6.412, 6.149, -10.438], [2.106, 6.187, -10.06], [-2.196, 6.29, -9.969], [2.102, 8.468, -8.941], [-2.107, 4.014, -8.874], [-6.262, 4.166, -8.86], [-2.054, 8.532, -8.841], [-6.29, 8.185, -8.799], [0.042, 8.4, -7.396], [-4.176, 4.145, -7.381], [-4.164, 8.356, -7.371], [-0.021, 0.009, -7.41], [-0.038, 4.136, -7.359], [-4.173, 2.091, -5.877], [-4.156, 6.249, -5.917], [-4.189, 10.451, -5.914], [-0.002, 2.06, -5.886], [0.001, 6.274, -5.94], [2.087, 6.262, -4.428], [-2.087, 2.087, -4.428], [-2.087, 6.262, -4.428], [-2.087, 10.436, -4.428], [-6.262, 6.262, -4.428], [2.087, 8.349, -2.952], [-2.087, 4.174, -2.952], [-2.087, 8.349, -2.952], [-6.262, 4.174, -2.952], [2.087, 4.174, -2.952], [-4.174, 8.349, -1.476], [0.0, 0.0, -1.476], [0.0, 4.174, -1.476], [0.0, 8.349, -1.476], [-4.174, 4.174, -1.476], [-4.174, 10.436, 0.0], [-0.0, 2.087, 0.0], [-0.0, 6.262, 0.0], [-4.174, 2.087, 0.0], [-4.174, 6.262, 0.0], [-2.087, 6.262, 1.476], [-2.087, 10.436, 1.476], [-6.262, 6.262, 1.476], [2.087, 6.262, 1.476], [-2.087, 2.087, 1.476], [-2.087, 8.349, 2.952], [-6.262, 4.174, 2.952], [2.087, 4.174, 2.952], [2.087, 8.349, 2.952], [-2.087, 4.174, 2.952], [0.0, 4.174, 4.428], [0.0, 8.349, 4.428], [-4.174, 4.174, 4.428], [-4.174, 8.349, 4.428], [0.0, 0.0, 4.428], [-0.076, 6.268, 5.861], [-4.147, 2.078, 5.892], [-4.184, 6.282, 5.919], [-4.19, 10.431, 5.915], [0.062, 2.074, 5.914], [-6.226, 6.28, 7.477], [1.991, 6.22, 7.316], [-2.037, 2.058, 7.367], [-2.116, 6.328, 7.424], [-2.062, 10.428, 7.368], [-2.02, 4.17, 8.761], [1.992, 8.282, 8.788], [-6.134, 4.135, 8.895], [2.002, 4.231, 8.922], [-2.076, 8.409, 9.013], [-4.192, 12.182, 10.13], [-4.314, 9.305, 10.226], [-4.009, 3.914, 10.387], [-0.078, 4.444, 10.485], [0.11, 8.445, 10.58], [-3.161, 6.608, 11.144], [-0.617, 1.927, 11.416], [-2.944, 2.236, 12.29], [-0.647, 6.381, 12.329], [-7.335, 4.624, 12.576], [-4.699, 8.44, 12.723], [-5.042, 3.385, 13.629], [-1.836, 4.37, 13.724], [1.406, 5.376, 13.739], [0.296, 8.516, 13.777], [-3.875, 10.71, 13.795], [-5.979, 6.469, 13.875], [-2.602, 7.471, 13.994], [-0.97, 1.393, 14.058], [-3.861, 5.405, 15.413], [-1.757, 9.661, 15.426], [2.391, 7.53, 15.457], [0.269, 3.372, 15.485], [-4.898, 3.361, 16.972], [-0.733, 1.269, 17.14], [-2.822, 7.528, 17.039], [1.344, 5.453, 16.957], [-3.849, 10.671, 16.99], [0.306, 8.594, 16.993], [-5.952, 6.478, 16.985], [-1.797, 4.406, 17.0], [-0.747, 6.496, 18.59], [-4.9, 8.585, 18.572], [-2.829, 2.332, 18.626], [-6.968, 4.381, 18.612], [0.302, 8.585, 20.151], [-3.837, 10.655, 20.2], [-1.795, 4.413, 20.201], [-5.948, 6.489, 20.141], [-2.821, 7.545, 20.238], [1.354, 5.448, 20.122], [-4.901, 3.363, 20.225], [-0.728, 1.264, 20.267]]}, "structure_relaxed_in_r2scan": {"lattice_angstrom": [[4.174, 8.349, 0.0], [-8.349, 4.174, 0.0], [-3.04, 1.304, 39.471]], "species": ["Pt", "Pt", "Pt", "Pt", "Sn", "Sn", "Sn", "Sn", "Sn", "Sn", "Sn", "Sn", "Pt", "Pt", "Pt", "Pt", "Sn", "In", "In", "In", "In", "P", "P", "P", "P", "P", "In", "In", "In", "In", "In", "P", "P", "P", "P", "P", "In", "In", "In", "In", "In", "P", "P", "P", "P", "P", "In", "In", "In", "In", "In", "P", "P", "P", "P", "P", "In", "In", "In", "In", "In", "P", "P", "P", "P", "P", "In", "In", "In", "In", "In", "P", "P", "P", "P", "P", "In", "In", "In", "In", "In", "P", "P", "P", "P", "P", "In", "In", "In", "In", "In", "P", "P", "P", "P", "P", "In", "In", "In", "In", "In", "In", "P", "Pt", "Pt", "Pt", "Pt", "Sn", "Sn", "Sn", "Sn", "Sn", "Sn", "Sn", "Sn", "Pt", "Pt", "Pt", "Pt", "Sn", "Sn", "Sn", "Sn", "Sn", "Sn", "Sn", "Sn", "Pt", "Pt", "Pt", "Pt", "Sn", "Sn", "Sn", "Sn", "Sn", "Sn", "Sn", "Sn"], "cartesian_positions_angstrom": [[-5.004, 6.203, -17.786], [-2.828, 10.396, -17.751], [-0.813, 4.108, -17.746], [1.266, 8.341, -17.712], [-3.958, 8.304, -16.256], [-2.937, 5.136, -16.239], [3.442, 7.307, -16.243], [0.191, 6.241, -16.09], [1.264, 3.003, -16.097], [-0.8, 9.437, -16.034], [-1.882, 2.06, -15.998], [-6.024, 4.165, -15.785], [2.346, 5.179, -14.904], [-1.937, 7.292, -14.831], [0.115, 1.013, -14.55], [-3.86, 3.121, -14.514], [2.716, 7.546, -13.352], [-2.683, 5.154, -13.224], [-3.979, 8.362, -13.186], [-0.2, 8.131, -12.946], [0.764, 4.307, -12.975], [0.088, 1.964, -12.273], [-4.155, 2.226, -12.26], [-4.232, 10.412, -11.674], [-4.167, 6.362, -11.596], [-0.103, 6.121, -11.402], [-2.054, 2.094, -10.708], [-1.948, 10.589, -10.519], [-6.405, 6.137, -10.431], [2.102, 6.176, -10.062], [-2.208, 6.3, -9.973], [2.096, 8.462, -8.944], [-2.104, 4.02, -8.877], [-6.262, 4.159, -8.853], [-2.06, 8.541, -8.85], [-6.283, 8.177, -8.803], [0.035, 8.393, -7.4], [-4.168, 4.142, -7.379], [-4.162, 8.355, -7.372], [-0.026, 0.004, -7.409], [-0.034, 4.139, -7.363], [-4.175, 2.086, -5.879], [-4.155, 6.248, -5.918], [-4.191, 10.45, -5.912], [-0.002, 2.062, -5.89], [-0.001, 6.273, -5.939], [2.087, 6.262, -4.428], [-2.087, 2.087, -4.428], [-2.087, 6.262, -4.428], [-2.087, 10.436, -4.428], [-6.262, 6.262, -4.428], [2.087, 8.349, -2.952], [-2.087, 4.174, -2.952], [-2.087, 8.349, -2.952], [-6.262, 4.174, -2.952], [2.087, 4.174, -2.952], [-4.174, 8.349, -1.476], [0.0, 0.0, -1.476], [0.0, 4.174, -1.476], [0.0, 8.349, -1.476], [-4.174, 4.174, -1.476], [-4.174, 10.436, 0.0], [0.0, 2.087, 0.0], [0.0, 6.262, 0.0], [-4.174, 2.087, 0.0], [-4.174, 6.262, 0.0], [-2.087, 6.262, 1.476], [-2.087, 10.436, 1.476], [-6.262, 6.262, 1.476], [2.087, 6.262, 1.476], [-2.087, 2.087, 1.476], [-2.087, 8.349, 2.952], [-6.262, 4.174, 2.952], [2.087, 4.174, 2.952], [2.087, 8.349, 2.952], [-2.087, 4.174, 2.952], [0.0, 4.174, 4.428], [0.0, 8.349, 4.428], [-4.174, 4.174, 4.428], [-4.174, 8.349, 4.428], [0.0, 0.0, 4.428], [-0.066, 6.271, 5.866], [-4.146, 2.08, 5.894], [-4.177, 6.284, 5.924], [-4.191, 10.43, 5.917], [0.066, 2.076, 5.913], [-6.222, 6.291, 7.468], [1.997, 6.221, 7.323], [-2.033, 2.06, 7.357], [-2.104, 6.334, 7.417], [-2.061, 10.445, 7.359], [-2.005, 4.174, 8.759], [1.99, 8.295, 8.797], [-6.121, 4.151, 8.88], [2.003, 4.236, 8.933], [-2.063, 8.419, 9.011], [-4.178, 12.208, 10.115], [-4.297, 9.308, 10.22], [-3.994, 3.877, 10.36], [-0.082, 4.448, 10.496], [0.1, 8.452, 10.594], [-3.167, 6.609, 11.099], [-0.636, 1.924, 11.411], [-2.987, 2.216, 12.287], [-0.669, 6.402, 12.371], [-7.394, 4.638, 12.611], [-4.723, 8.449, 12.718], [-5.079, 3.366, 13.601], [-1.866, 4.358, 13.726], [1.38, 5.369, 13.766], [0.29, 8.512, 13.798], [-3.887, 10.698, 13.821], [-5.97, 6.46, 13.88], [-2.638, 7.492, 13.992], [-1.028, 1.402, 14.062], [-3.848, 5.385, 15.444], [-1.741, 9.672, 15.447], [2.389, 7.536, 15.511], [0.239, 3.357, 15.519], [-4.889, 3.36, 16.974], [-0.72, 1.265, 17.145], [-2.808, 7.514, 17.04], [1.35, 5.434, 16.961], [-3.842, 10.662, 16.982], [0.288, 8.583, 17.004], [-5.953, 6.479, 16.977], [-1.804, 4.401, 17.021], [-0.733, 6.476, 18.599], [-4.886, 8.582, 18.556], [-2.833, 2.307, 18.644], [-6.954, 4.377, 18.608], [0.319, 8.561, 20.166], [-3.826, 10.646, 20.194], [-1.772, 4.398, 20.194], [-5.93, 6.482, 20.132], [-2.815, 7.541, 20.231], [1.375, 5.438, 20.127], [-4.899, 3.343, 20.221], [-0.711, 1.255, 20.268]]}}], "notes_on_the_results": {"notes": ["the search could add or remove atoms at the chemical potentials given, as if from a reservoir, and the interface energy includes what that gained; had the two crystals been their only source, with pure elements left over, the same cells would give 1.14 J/m², or less if those elements reacted in turn"]}, "run_times": ["structure search with the learned potential PET-MAD (139 atoms): 960 s on 16 vCPUs (AMD EPYC).", "structure search with the learned potential PET-MAD (139 atoms): 869 s on 16 vCPUs (AMD EPYC).", "r²SCAN relaxation of a contact's cell in our DFT code (139 atoms): 332 s on 32 vCPUs (Intel Xeon).", "r²SCAN single point of a contact's cell in our DFT code (139 atoms): 130 s on 32 vCPUs (Intel Xeon).", "r²SCAN single point of the bulk semiconductor in our DFT code (2 atoms): 3 s on 16 vCPUs (AMD EPYC).", "r²SCAN single points of the bulk references in our DFT code, 5 runs (1 to 4 atoms): 6 to 32 s each on 8 vCPUs (AMD EPYC, Intel Xeon).", "r²SCAN single points of the bulk references in our DFT code (1 atoms): 4 s on 16 vCPUs (AMD EPYC)."]}